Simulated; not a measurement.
{"subject": "Diffusion of one Pd adatom at an A step (with a square microfacet) of Pd(111)", "series": ["Adatoms at an A step (with a square microfacet) of Pd(111), in which the adatom changes", "Pd adatoms at an A step (with a square microfacet) of metals' close-packed faces, in which the substrate's metal changes", "Metals' own adatoms at an A step (with a square microfacet) of metals' close-packed faces, in which the metal changes"], "substrate": "The cell has Pd₈₀ and one adatom, in 10.96 × 11.30 Å at 90°, and is 24.4 Å high. It was cut from the fcc crystal (a = 3.875 Å in PBEsol), with close-packed rows along x, and its lowest 40 atoms are held. The slab is the vicinal (3 2 2) face, whose straight steps have no kinks and lie only four or five rows apart. The clean slab was relaxed in each semilocal method, also from one random shake, which found nothing lower by over 0.02 eV. No other reconstruction was tried, whatever the real face does.", "method": {"PBEsol": "Plane-wave PAW in the DFT code, with a cutoff of 420 eV (the middle of a smooth one), 3 × 3 k-points centred on Γ, Gaussian smearing of 0.15 eV extrapolated to zero, and a dipole correction. Sites and saddles were run without spin, unless a test of each found a lower magnetic state. Each site and saddle is converged to 0.03 eV/Å on DFT's own forces, and each saddle's DFT curvature along its path is negative or nearly zero, unless a doubt says otherwise. Forces had an SCF tolerance of 1e-6 eV an atom, which is looser than the default. Each energy had the default, and the program's search for lower electronic states. In a magnetic slab that search keeps the order of the slab's moments.", "r²SCAN+rVV10": "Converged in the same way at its own lattice constant (+0.4%), with a cutoff of 450 eV. Its points began at PBEsol's, and it had no search of its own for other sites or paths.", "RPBE": "Converged in the same way at its own lattice constant (+2.7%), with a cutoff of 420 eV. Its points began at PBEsol's, and it had no search of its own for other sites or paths.", "search": "The learned potential PET-MAD-S v1.6.0, corrected to this case's 26 PBEsol points, proposed the structures. From 19 unlike places it found 6 sites and traced 5 paths between sites, and 3 exchanges with one surface atom, of which DFT followed the lowest if it came within about 0.6 eV of the hops. Every energy here is DFT's, but which sites a saddle joins, and the stability of each point in other directions, rest on that corrected potential.", "left_out": "The energies have no zero-point or thermal part, and no spin–orbit coupling. The cell is neutral, and the surface has no defects but those named."}, "known_errors": ["Against 5 measured barriers along steps, r²SCAN+rVV10's median error is 35% (0.27 eV), and against 10 measured Ehrlich–Schwoebel barriers it is 0.15 eV (120% of their mean size), with 0.68 eV the worst. PBEsol's are 39% and 136%, and RPBE's 30% and 98%. Always guessing the median measured value would err by 18% and 0.05 eV (44%), so both miss our marks. It was noticed afterwards that one measured descent probably counts from a trap at the step's brink. Counted so, r²SCAN+rVV10's median error falls to 0.10 eV (85%), which still misses. Real steps have kinks, at which descent can be easier. On flat faces, mostly of metals, r²SCAN+rVV10's barriers have a median error of 26% against 87 measurements, which misses our mark of 20%.", "Against 26 measured adsorption energies of metal atoms, nearly all on metals, r²SCAN+rVV10's median error is 26% (0.53 eV; always guessing the measured median gives 15%), and it binds too strongly in 21. That misses our mark of 10%.", "A harder search from other starts, begun on another potential, was made for 7 random cases of this sort (1 slower one had not ended, and may do worse). It changed none of 27 barriers by over 0.03 eV, and 1 more had a value in only one of the searches. Rearranged structures are only met by chance, and it met one over 0.1 eV below the usual search's lowest in none of those cases.", "In 4 random cases at steps, one more layer with a finer k-mesh and more vacuum changed barriers by a mean of 0.02 eV (4% of their mean size) and at most 0.05 eV, and adsorption energies by a mean of 0.01 eV (1% or less of their mean size) and at most 0.01 eV. It changed one case's Ehrlich–Schwoebel barriers by more, from +0.09 to -0.06 eV by a hop, and from -0.07 to -0.16 by exchange. Wider terraces weren't tried. "], "meanings": "An adsorption energy is from the clean slab and the free atom, and is negative where the atom binds. The terrace's hop runs along the step, between the first and second rows behind the edge's own. A barrier for descending counts from the lowest site at the brink, or from the terrace's if the brink has none. An Ehrlich–Schwoebel barrier is the descent's saddle less that of the terrace's hop. In an exchange the adatom takes the place of an atom of the edge, and pushes it out to the step's foot. Exchange on the terrace and along the foot isn't covered, though on some (100) faces it is the terrace's easier move.", "doubts": ["Some of these results are doubtful; see the notes after them."], "energies_eV": {"barrier for hopping on the terrace": {"PBEsol": 0.13, "r²SCAN+rVV10": 0.132, "RPBE": 0.108}, "barrier for hopping along the step's foot": {"PBEsol": 0.52, "r²SCAN+rVV10": 0.455, "RPBE": 0.401}, "barrier for descending by a hop": {"PBEsol": 0.67, "r²SCAN+rVV10": 0.684, "RPBE": 0.518}, "Ehrlich–Schwoebel barrier, by a hop": {"PBEsol": 0.495, "r²SCAN+rVV10": 0.6, "RPBE": 0.402}, "barrier for descending by exchange": {"PBEsol": 0.467, "r²SCAN+rVV10": 0.42, "RPBE": 0.421}, "Ehrlich–Schwoebel barrier, by exchange": {"PBEsol": 0.291, "r²SCAN+rVV10": 0.336, "RPBE": 0.305}, "energy at the step's foot, from the terrace": {"PBEsol": -0.859, "r²SCAN+rVV10": -0.825, "RPBE": -0.628}, "adsorption energy at the step's foot": {"PBEsol": -4.085, "r²SCAN+rVV10": -4.112, "RPBE": -2.845}}, "agreement_between_methods": ["The barrier for hopping along the step's foot spans 0.119 eV among these 3 methods, or 26% of their mean size.", "The adsorption energy at the step's foot spans 1.267 eV among these 3 methods, or 34% of their mean size.", "Of descent by a hop and descent by exchange, descent by exchange is lower in PBEsol, r²SCAN+rVV10 and RPBE.", "They agree on the sign of each energy that more than one of them gives."], "rates_per_second": {"about": "At 25, 100, 250 and 400 °C, for crossing one copy of that saddle from the site that its barrier counts from, by transition-state theory with no tunnelling or recrossing. Every method takes PBEsol's prefactors, which treat the adatom alone, on a held slab, as a quantum harmonic oscillator. The prefactors haven't been checked against measurements, and an error of 0.1 eV in a barrier changes a rate 49-fold at 25 °C and 5.6-fold at 400 °C.", "hopping on the terrace": {"prefactor": "1.9e12, 1.9e12, 1.9e12, 1.9e12 (from vibrations of 2.4, 2.6 and 4.9 THz at the site, and 3.2 and 4.9 THz across the saddle)", "note": "The barrier is under 3 kT from 250 °C in PBEsol, r²SCAN+rVV10 and RPBE. The motion is then no longer by separate hops, and the rate is only a scale.", "PBEsol": "1.2e10, 3.4e10, 1.1e11, 2.0e11", "r²SCAN+rVV10": "1.1e10, 3.2e10, 1.0e11, 2.0e11", "RPBE": "2.9e10, 6.7e10, 1.8e11, 3.0e11", "fastest_over_slowest": "2.5, 2.1, 1.7, 1.5"}, "hopping along the step's foot": {"prefactor": "3.5e12, 3.5e12, 3.5e12, 3.5e12 (from vibrations of 3.0, 3.5 and 4.3 THz at the site, and 2.7 and 4.7 THz across the saddle)", "PBEsol": "5.7e3, 3.3e5, 3.4e7, 4.5e8", "r²SCAN+rVV10": "7.2e4, 2.5e6, 1.4e8, 1.4e9", "RPBE": "5.9e5, 1.3e7, 4.8e8, 3.5e9", "fastest_over_slowest": "1.0e2, 40, 14, 7.8"}, "descending by a hop": {"prefactor": "2.1e12, 2.1e12, 2.0e12, 2.0e12 (from vibrations of 2.5, 2.5 and 4.9 THz at the site, and 3.3 and 4.7 THz across the saddle)", "PBEsol": "9.7e0, 1.8e3, 7.2e5, 2.0e7", "r²SCAN+rVV10": "5.6e0, 1.2e3, 5.3e5, 1.5e7", "RPBE": "3.6e3, 2.1e5, 2.1e7, 2.7e8", "fastest_over_slowest": "6.4e2, 1.7e2, 40, 17"}, "descending by exchange": {"prefactor": "1.9e12, 1.9e12, 1.9e12, 1.9e12 (assumed to be that for hopping on the terrace, so these rates may be tenfold off or more)", "PBEsol": "2.5e4, 9.5e5, 6.1e7, 6.1e8", "r²SCAN+rVV10": "1.5e5, 4.1e6, 1.7e8, 1.4e9", "RPBE": "1.5e5, 4.0e6, 1.7e8, 1.4e9", "fastest_over_slowest": "6.2, 4.3, 2.8, 2.2"}}, "sites_and_saddles_in_PBEsol": {"terrace site": {"nearest_neighbours_A": "2 Pd at 2.55, 1 Pd at 2.57", "distance_beyond_the_edge's_row_A": -3.91, "height_over_the_edge's_row_A": 2.03, "most_displaced_atom_of_the_slab": "Pd, by 0.07 Å", "adatom's_Bader_charge_e": 0.04, "adatom's_Hirshfeld_moment_muB": 0.0, "change_in_the_work_function_eV": -0.28, "atoms_around_the_adatom_A": "Pd 0.00 0.00 0.00; Pd -1.43 0.36 -2.07; Pd 1.43 0.36 -2.07; Pd 0.00 -2.00 -1.61; Pd 0.00 2.63 -2.46; Pd -2.73 -1.94 -1.59; Pd 2.73 -1.94 -1.59"}, "saddle on the terrace": {"energy_over_the_terrace_site_eV": 0.13, "nearest_neighbours_A": "2 Pd at 2.50, 1 Pd at 2.90", "distance_beyond_the_edge's_row_A": -3.43, "height_over_the_edge's_row_A": 2.02, "most_displaced_atom_of_the_slab": "Pd, by 0.16 Å", "adatom's_Bader_charge_e": 0.04, "adatom's_Hirshfeld_moment_muB": 0.0, "change_in_the_work_function_eV": -0.27, "adatom's_rough_share_of_the_motion_along_the_path": 0.96, "atoms_around_the_adatom_A": "Pd 0.00 0.00 0.00; Pd 0.71 0.88 -2.23; Pd -0.80 -1.60 -1.75; Pd 1.95 -1.42 -1.60; Pd -2.06 0.79 -2.05; Pd 0.63 -3.80 -1.29; Pd -0.72 3.11 -2.56; Pd 3.40 0.83 -2.12; Pd -3.49 -1.50 -1.68"}, "site at the brink": {"energy_over_the_terrace_site_eV": -0.045, "nearest_neighbours_A": "2 Pd at 2.55, 1 Pd at 2.56", "distance_beyond_the_edge's_row_A": -1.51, "height_over_the_edge's_row_A": 1.99, "most_displaced_atom_of_the_slab": "Pd, by 0.09 Å", "adatom's_Bader_charge_e": 0.02, "adatom's_Hirshfeld_moment_muB": 0.0, "change_in_the_work_function_eV": -0.26, "atoms_around_the_adatom_A": "Pd 0.00 0.00 0.00; Pd -1.42 0.44 -2.07; Pd 1.42 0.45 -2.07; Pd 0.00 -1.96 -1.64; Pd 0.00 2.70 -2.45; Pd -2.72 -1.86 -1.63; Pd 2.72 -1.86 -1.63"}, "saddle of the descent by a hop": {"energy_over_the_terrace_site_eV": 0.625, "nearest_neighbours_A": "2 Pd at 2.48", "distance_beyond_the_edge's_row_A": 1.0, "height_over_the_edge's_row_A": 1.71, "most_displaced_atom_of_the_slab": "Pd, by 0.11 Å", "adatom's_Bader_charge_e": 0.03, "adatom's_Hirshfeld_moment_muB": 0.0, "change_in_the_work_function_eV": -0.23, "adatom's_rough_share_of_the_motion_along_the_path": 0.96, "atoms_around_the_adatom_A": "Pd 0.00 0.00 0.00; Pd 1.48 0.64 -1.88; Pd -1.48 0.63 -1.88; Pd 0.00 2.88 -2.22; Pd -1.37 -1.48 -3.52; Pd 1.37 -1.48 -3.52"}, "saddle of the descent by exchange": {"energy_over_the_terrace_site_eV": 0.422, "nearest_neighbours_A": "1 Pd at 2.47, 1 Pd at 2.51, 2 Pd at 2.70", "distance_beyond_the_edge's_row_A": -0.59, "height_over_the_edge's_row_A": 1.36, "most_displaced_atom_of_the_slab": "Pd, by 1.30 Å, with its neighbours 2 Pd at 2.47, 1 Pd at 2.51, 1 Pd at 2.72, 1 Pd at 2.83 Å", "adatom's_Bader_charge_e": -0.01, "adatom's_Hirshfeld_moment_muB": 0.0, "change_in_the_work_function_eV": -0.12, "adatom's_rough_share_of_the_motion_along_the_path": 0.37, "atoms_around_the_adatom_A": "Pd 0.00 0.00 0.00; Pd 1.12 -1.91 -1.09; Pd -1.04 1.54 -1.68; Pd -2.30 -0.78 -1.16; Pd 1.74 1.36 -1.55; Pd -0.92 -0.66 -3.40; Pd 3.36 -0.78 -1.15; Pd 1.76 -0.66 -3.42"}, "site at the step's foot": {"energy_over_the_terrace_site_eV": -0.859, "nearest_neighbours_A": "1 Pd at 2.59, 1 Pd at 2.60, 2 Pd at 2.66, 1 Pd at 2.70", "distance_beyond_the_edge's_row_A": 2.3, "height_over_the_edge's_row_A": -0.05, "most_displaced_atom_of_the_slab": "Pd, by 0.11 Å", "adatom's_Bader_charge_e": 0.01, "adatom's_Hirshfeld_moment_muB": 0.0, "change_in_the_work_function_eV": -0.07, "atoms_around_the_adatom_A": "Pd 0.00 0.00 0.00; Pd -1.44 0.15 -2.16; Pd 1.44 0.15 -2.16; Pd 1.38 2.25 -0.37; Pd -1.38 2.25 -0.37; Pd 0.00 -2.16 -1.62; Pd 0.00 2.48 -2.67; Pd -2.74 -2.17 -1.66; Pd 2.74 -2.17 -1.66"}, "saddle along the step's foot": {"energy_over_the_terrace_site_eV": -0.339, "nearest_neighbours_A": "1 Pd at 2.49, 1 Pd at 2.70, 2 Pd at 2.72", "distance_beyond_the_edge's_row_A": 2.84, "height_over_the_edge's_row_A": -0.09, "most_displaced_atom_of_the_slab": "Pd, by 0.25 Å", "adatom's_Bader_charge_e": 0.02, "adatom's_Hirshfeld_moment_muB": 0.0, "change_in_the_work_function_eV": -0.1, "adatom's_rough_share_of_the_motion_along_the_path": 0.91, "atoms_around_the_adatom_A": "Pd 0.00 0.00 0.00; Pd 0.00 0.70 -2.39; Pd 0.00 2.66 -0.46; Pd -1.36 -1.64 -1.68; Pd 1.36 -1.64 -1.68; Pd -2.74 0.66 -2.12; Pd 2.74 0.66 -2.12; Pd -2.73 2.74 -0.46; Pd 2.74 2.74 -0.46; Pd 0.00 -3.96 -1.27"}}, "clean_surface": {"work_function_eV": {"PBEsol": 5.22, "r²SCAN+rVV10": 5.1, "RPBE": 4.89}, "largest_Hirshfeld_moment_of_an_atom_muB": {"PBEsol": 0.0, "r²SCAN+rVV10": 0.48, "RPBE": 0.37}}, "free_atom": {"moment_muB": {"PBEsol": 0.0, "r²SCAN+rVV10": 0.0, "RPBE": 0.0}}, "notes_on_the_results": {"doubts": ["The clean slab is magnetic in r²SCAN+rVV10 (up to 0.48 μB on an atom) and RPBE (up to 0.37 μB on an atom), but not in PBEsol. That magnetism may be an error of the functional, which its values then carry."]}, "run_times": ["r²SCAN+rVV10 relaxation of a bulk metal in the DFT code (1 atoms): 9 s on 8 vCPUs (AMD EPYC).", "r²SCAN+rVV10 relaxation of a clean slab (80 atoms): 2,208 s on 16 vCPUs (AMD EPYC).", "PBEsol relaxation of a bulk metal in the DFT code (1 atoms): 7 s on 8 vCPUs (AMD EPYC).", "PBEsol relaxation of a clean slab, 2 runs (80 atoms): 190 to 697 s each on 16 vCPUs (Intel Xeon).", "search for sites and paths on the learned potential PET-MAD-S v1.6.0 (81 atoms): 330 s on 8 vCPUs (AMD EPYC).", "PBEsol single points that steer the search in the DFT code, 7 runs (81 atoms): 105 to 430 s each on 16 vCPUs (AMD EPYC, Intel Xeon, Intel Xeon 6975P-C).", "search for sites and paths on the learned potential PET-MAD-S v1.6.0, corrected to the DFT points so far, 2 runs (81 atoms): 481 to 513 s each on 8 vCPUs (AMD EPYC).", "PBEsol points that settle a minimum, and its search for lower states, in the DFT code, 3 runs (81 atoms): 699 to 3,461 s each on 16 vCPUs (Intel Xeon).", "PBEsol points that settle a saddle, and its search for lower states, in the DFT code, 4 runs (81 atoms): 463 to 1,039 s each on 16 vCPUs (AMD EPYC 9755, Intel Xeon, Intel Xeon 6975P-C).", "PBEsol single point of a clean slab, with the search for lower states, in the DFT code (80 atoms): 1,566 s on 16 vCPUs (Intel Xeon).", "PBEsol states of a free atom in the DFT code (1 atoms): 14 s on 8 vCPUs (AMD EPYC).", "PBEsol single points for the adatom's vibrations in the DFT code, 6 runs (81 atoms): 176 to 549 s each on 16 vCPUs (AMD EPYC, AMD EPYC 9755, Intel Xeon).", "r²SCAN+rVV10 single point of a clean slab, with the search for lower states, in the DFT code (80 atoms): 817 s on 16 vCPUs (Intel Xeon 6975P-C).", "r²SCAN+rVV10 states of a free atom in the DFT code (1 atoms): 108 s on 8 vCPUs (AMD EPYC).", "r²SCAN+rVV10 points that settle a minimum, and its search for lower states, in the DFT code, 3 runs (81 atoms): 607 to 1,848 s each on 16 vCPUs (AMD EPYC, Intel Xeon).", "r²SCAN+rVV10 points that settle a saddle, and its search for lower states, in the DFT code, 4 runs (81 atoms): 632 to 1,182 s each on 16 vCPUs (AMD EPYC, Intel Xeon).", "RPBE relaxation of a bulk metal in the DFT code (1 atoms): 12 s on 8 vCPUs (AMD EPYC).", "RPBE relaxation of a clean slab, 2 runs (80 atoms): 157 to 721 s each on 16 vCPUs (AMD EPYC 9755).", "RPBE single point of a clean slab, with the search for lower states, in the DFT code (80 atoms): 716 s on 16 vCPUs (AMD EPYC 9755).", "RPBE states of a free atom in the DFT code (1 atoms): 18 s on 8 vCPUs (AMD EPYC).", "RPBE points that settle a minimum, and its search for lower states, in the DFT code, 3 runs (81 atoms): 639 to 735 s each on 16 vCPUs (AMD EPYC 9755).", "RPBE points that settle a saddle, and its search for lower states, in the DFT code, 4 runs (81 atoms): 538 to 915 s each on 16 vCPUs (AMD EPYC, AMD EPYC 9755, Intel Xeon)."]}